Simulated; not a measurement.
{"formula": "Ag2ZnSiS4", "space_group": "Pmn2_1", "property": "spin–orbit splittings at the band edges", "method": {"name": "r²SCAN with spin–orbit coupling", "program": "dft", "known_error": "In our tests on 11 semiconductors with no atom heavier than tellurium, r²SCAN's split-off energies were typically 5% under the measured ones (in Carrier and Wei, arXiv:cond-mat/0403409), while its gaps are usually too narrow, and its spin splittings have had only one test against measurement (Sakano et al., arXiv:1205.3005)."}, "notes": ["The bands, and so the gap, were made self-consistent with spin–orbit coupling, with no atom moved.", "The remaining notes are on the crystal's structure and ground state.", "r²SCAN puts Cu's and Ag's filled d levels too high, so such a compound's gap is typically 0.6 to 1.1 eV too narrow, and can close."], "structure": {"cell": {"a": 7.321, "b": 7.045, "c": 6.444}, "sites": [["Ag", "4b", 0.2395, 0.1662, 0], ["Zn", "2a", 0, 0.3614, 0.4809], ["Si", "2a", 0, 0.6637, 0.9849], ["S", "2a", 0, 0.3909, 0.8452], ["S", "2a", 0, 0.6522, 0.3152], ["S", "4b", 0.2387, 0.8196, 0.8904]], "relaxed_in": "r²SCAN", "starting_structure": "a calculated one from the Open Quantum Materials Database"}, "values": {"r²SCAN_gap_without_the_coupling_eV": 1.85, "r²SCAN_gap_with_the_coupling_eV": 1.85, "valence_top_at": "Γ", "conduction_bottom_at": "Γ", "valence_spin_splitting_meV": 0, "valence_spin_splitting_coefficient_α_eV_Å": 0.07, "conduction_spin_splitting_meV": 0, "conduction_spin_splitting_coefficient_α_eV_Å": "under 0.05"}, "measured": ["Measured on Ag2ZnSiS4 (monoclinic, Pc): band gap 3.28 eV (direct).", "Measured on Ag2ZnSiS4 (Pc): optical gap 3.28 eV."], "ground_state": {"method": "r²SCAN", "program": "dft", "energy_above_hull_meV_per_atom": 14, "magnetic_order": "none"}, "notes_on_the_results": {"notes": ["Without the coupling, neither edge is a threefold level that lies clear of the other bands, so no split-off energy is given.", "Spins at the valence edge: the band's two branches lie within 1 meV of each other. Near Γ they part by 2αk, with a linear coefficient α of 0.07 eV Å along [1 0 0] and next to nothing across it. The spins keep mostly to one axis, along [0 1 0]. Their component along it makes up 99% of their squared length, with each direction of k weighted by its splitting squared. By the same measure, Rashba's pattern makes up 39%.", "Spins at the conduction edge: the band's two branches lie within 1 meV of each other. Near Γ they have no splitting that is linear in k, or one with a coefficient under 0.05 eV Å.", "The remaining notes are on the crystal's structure and ground state.", "The crystal lies 14 meV per atom above another structure of this formula, one from the Materials Project in space group Pc."]}, "run_times": {"this_property": ["r²SCAN+SOC single point with band energies (16 atoms, 36 k-points, with a search for the band edges over many further k-points): 57 s on 16 vCPUs (AMD EPYC)."]}}